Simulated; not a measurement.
{"property": "adsorption energy", "adsorbate": "Hf(OMe)4", "adsorbate_name": "tetramethoxohafnium", "adsorbate_formula": "C4H12HfO4", "surface": "W(110), with half a layer of O in threefold hollows (2×1)", "series": ["Adsorption of compounds of Hf on W(110), with half a layer of O in threefold hollows (2×1), changing the ligands", "Adsorption of Hf(OMe)4 on metals with adsorbed O, changing the metal, with its usual cover of O"], "definition": "The energy of the slab with one adsorbate, less those of the relaxed clean slab and the free adsorbate, so that a negative one means binding. It has no zero-point, thermal or spin–orbit term.", "method": "Plane-wave PAW DFT, with a dipole correction and Gaussian smearing of 0.2 eV, extrapolated to none. r²SCAN+rVV10 relaxed the slabs at a cutoff of 570 eV with a Γ-centred 3×3 mesh. rev-vdW-DF2 and vdW-DF2 each relaxed the lowest structure and its references again, with no search of its own (so a looser form may be lower in it) and with the slab scaled to its own lattice, at 510 eV (570 for vdW-DF2). The free adsorbate is in a box, at Γ with 0.01 eV of smearing, relaxed from a conformer that the learned potential OrbMol chose. The DFT code's cutoffs are the middle of a smooth edge, and its single points have its search for lower electronic states. The slab's runs have no spin.", "slab": "The slab was cut from the bulk crystal, with 4 atomic layers. The lowest 2 are held at the bulk's places. Its cell has 64 W and 8 O, and one adsorbate on one side, which is 0.88 per nm².", "search": "The learned potential PET-MAD with D3 and another learned potential proposed poses from 240 starts and 48 further moves. DFT took a few steps in 10 trials, and went on to relax 4. The search was for the whole molecule, and didn't look for its reactions, whose products may lie much lower. Starts were put in contact, so a barrier may lie between the gas and a structure here.", "known_errors": "This sort of face wasn't checked against measurements. On others r²SCAN+rVV10 mostly bound small adsorbates too strongly, with mean errors of 23% for atoms, radicals and CO on bare metals, 31% for other molecules there and 41% on bare conducting compounds. Against the RPA on its own structures, on Cu, Ru, Mo and TiN, r²SCAN+rVV10 bound molecules more strongly by 0.42 eV on average (44%, in 38 cases), and atoms and radicals by 0.45 eV (12%, in 17). rev-vdW-DF2 did so by 21% and 13%. In 70 random cases, two searches that were at least as thorough as this one differed by over 0.05 eV in five (by up to 1.2 eV, or about 50%), and in a sixth only one of them found a minimum with the molecule whole. So a lower structure is missed in a few per cent or more. In 25 cases, 1.3 to 2 times the area moved the energy by 0.02 eV on average (1%), and 0.19 at most. On ten metallic faces two more held layers moved CO's and O's energies by 0.06 eV on average (2%), and by 0.13 at most.", "notes": ["The energies count from a single molecule, but its vapour can be largely dimers or larger clusters, from which it would bind less strongly."], "adsorption_energy_eV": {"r²SCAN+rVV10": -2.62, "rev-vdW-DF2": -2.13, "vdW-DF2": -1.64}, "agreement": "The 3 functionals agree on the sign. They span 0.98 eV, or 37% of r²SCAN+rVV10's value.", "log10_of_the_desorption_rate_per_s": {"about": "Only an estimate, which takes the binding energy for the barrier. Its prefactor of 1e16 per second is assumed, and could be off by two or three powers of ten. Each 0.1 eV of error in the energy is about another, and r²SCAN+rVV10 mostly binds too strongly, so the true rate is probably higher, and may lie outside the range. A reaction may come first.", "150 °C": {"r²SCAN+rVV10": -15, "range_over_the_functionals": [-15, -4]}, "300 °C": {"r²SCAN+rVV10": -7, "range_over_the_functionals": [-7, 2]}}, "in_r²SCAN+rVV10": {"geometry": {"about": "A bond here is a distance within 0.4 Å of the sum of two covalent radii, or 0.3 Å with H.", "binding": "Its Hf is bonded to 2 O of the surface; 2 of its O are each bonded to 1 W of the surface.", "bonds_to_the_surface": {"adsorbate Hf (which had bonds to 4 O) to surface O (which had bonds to 3 W)": {"ang": [2.2, 2.27], "bond_index_ICOBI": [0.39, 0.36]}, "adsorbate O (which had bonds to 1 C and 1 Hf) to surface W (which had 1 O among its neighbours)": {"ang": [2.11, 2.18], "bond_index_ICOBI": [0.45, 0.35]}}, "height_of_its_lowest_O_over_the_outermost_O_ang": 0.9, "its_most_changed_bonds_free_and_adsorbed_ang": {"Hf–O": [[1.916, 2.177], [1.916, 2.123], [1.916, 1.941], [1.916, 1.936]], "C–O": [[1.391, 1.434], [1.391, 1.429], [1.392, 1.4], [1.392, 1.395]]}, "largest_move_in_the_slab_but_for_H_ang": {"O": 0.26}, "shortest_distance_to_its_periodic_images_ang": 4.16}, "parts_of_the_energy_eV": {"straining_the_slab": 0.73, "straining_the_adsorbate": 2.29, "between_its_periodic_images_without_the_slab": -0.03, "joining_the_two_in_those_shapes": -5.61}, "rVV10's_term_within_the_whole_eV": -0.99, "bader_charges_e": {"net_on_the_adsorbate's_atoms": 0.07, "at_its_closest_bonds_before_and_after": {"adsorbate Hf (which had bonds to 4 O)": [2.65, 2.63], "surface O (which had bonds to 3 W)": [-1.14, -1.23], "adsorbate O (which had bonds to 1 C and 1 Hf)": [-1.27, -1.21], "surface W (which had 1 O among its neighbours)": [0.38, 0.56]}}, "dipole_of_the_free_adsorbate_debye": 0.01, "work_function_clean_and_covered_eV": [5.13, 4.26], "d_band_centre_of_the_clean_site_from_the_fermi_level_eV": {"W": -0.18}, "other_relaxed_structures": [{"binding": "Its Hf is bonded to 2 O of the surface; 2 of its O are each bonded to 1 W of the surface.", "closest_bonds": ["adsorbate Hf (which had bonds to 4 O) to surface O (which had bonds to 3 W), 2.26 Å", "adsorbate Hf (which had bonds to 4 O) to surface O (which had bonds to 3 W), 2.26 Å"], "energy_from_the_same_zero_eV": -2.58}, {"binding": "Its Hf is bonded to 1 O and 2 W of the surface; 1 of its O is bonded to 1 W of the surface; 1 of its O is bonded to 2 W of the surface.", "closest_bonds": ["adsorbate Hf (which had bonds to 4 O) to surface W (which had 1 O among its neighbours), 2.89 Å", "adsorbate O (which had bonds to 1 C and 1 Hf) to surface W (which had 1 O among its neighbours), 2.15 Å"], "energy_from_the_same_zero_eV": -2.48}], "structure": {"about": "In Å, from the slab's nearest atom, with z along the outward normal.", "cell_ang": [[10.951, 0.0, 0.0], [-3.65, 10.325, 0.0], [0.0, 0.0, 32.0]], "adsorbate": ["Hf 0.32 1.81 2.62", "C -1.92 3.76 2.76", "O -1.57 2.64 1.93", "H -2.65 4.39 2.24", "H -2.36 3.38 3.68", "H -1.04 4.38 2.98", "C -0.82 -1.13 2.95", "O -0.18 -0.18 2.09", "H -0.68 -2.14 2.53", "H -0.35 -1.08 3.93", "H -1.88 -0.92 3.03", "C -0.26 1.58 5.70", "O -0.54 1.54 4.33", "H 0.76 1.95 5.88", "H -0.35 0.58 6.14", "H -0.97 2.24 6.22", "C 3.20 2.95 3.38", "O 1.91 2.44 3.54", "H 3.18 3.95 2.94", "H 3.70 3.02 4.35", "H 3.80 2.30 2.73"], "nearest_atoms_of_the_slab": ["W 0.00 0.00 0.00", "W -0.89 2.63 -0.14", "O 1.70 1.01 1.11", "O 0.73 3.46 1.12", "O -3.08 -1.72 1.00", "O -0.32 6.05 1.01", "O -4.88 3.46 1.01", "W -1.76 5.25 -0.22", "W -3.50 2.52 -0.14", "W -1.66 -2.65 -0.15", "O -2.16 -4.29 1.00", "W -4.39 5.11 -0.15", "W 4.63 2.66 -0.21", "O -3.99 0.85 0.99", "O 2.39 -1.70 1.02", "W 0.96 -2.54 -0.19", "W -2.61 -0.08 -0.16", "W 2.02 2.57 -0.19", "W 3.71 5.23 -0.20", "W 2.90 -0.04 -0.14", "W 1.07 5.12 -0.14"]}}, "as_the_other_functionals_relaxed_it": {"rev-vdW-DF2": {"lattice_longer_by_percent": 0.3, "bond_from_its_Hf_to_O_ang": 2.16}, "vdW-DF2": {"lattice_longer_by_percent": 2.7, "bond_from_its_Hf_to_O_ang": 2.19}}, "orbital_levels_from_the_vacuum_eV": {"about": "An empty level within 1.2 eV of the vacuum is left out.", "r²SCAN+rVV10": {"free_adsorbate": {"highest_filled": -6.27}}}, "runs_below": "They are those on the slab with its adsorbate, and any that ran out of memory. The references' had like inputs, and are left out with their warnings. The first steps were stopped after six on purpose, which the DFT code can call a failure.", "run_times": ["run in the DFT code that needed more memory, 11 runs: 59 to 394 s each on 8 vCPUs (AMD EPYC, Intel Xeon).", "relaxations with a learned potential, and not DFT (93 atoms): 51 s on one shared H100.", "search for poses with the learned potential PET-MAD-S 1.6.0 and D3 (93 atoms): 1,138 s on 16 vCPUs (AMD EPYC).", "r²SCAN+rVV10 first steps from several poses in the DFT code, 3 runs (93 atoms): 547 to 3,661 s each on 16 vCPUs (AMD EPYC, Intel Xeon).", "r²SCAN+rVV10 relaxation, 4 runs (93 atoms): 365 to 3,110 s each on 16 vCPUs (AMD EPYC, Intel Xeon).", "r²SCAN+rVV10 single point, 4 runs (93 atoms): 277 to 512 s each on 16 vCPUs (AMD EPYC, Intel Xeon).", "rev-vdW-DF2 relaxation (93 atoms): 1,592 s on 8 vCPUs (AMD EPYC).", "rev-vdW-DF2 single point (93 atoms): 70 s on 16 vCPUs (AMD EPYC).", "vdW-DF2 relaxation (93 atoms): 1,452 s on 16 vCPUs (Intel Xeon).", "vdW-DF2 single point (93 atoms): 90 s on 16 vCPUs (AMD EPYC)."]}